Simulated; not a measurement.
{"material": "amorphous SiO₂/largely crystalline HfO₂ with an oxide layer of 50% B and 50% La", "family": "dipole layers between amorphous silica and largely crystalline hafnia", "design": {"dopant": "B", "codopant": "La", "share": 50}, "added_cations_1e14_per_cm2": {"B": 3.63, "La": 3.63}, "method": "Learned potentials made this structure. NEP89 quenched the two films, and PET-MAD relaxed them, and then, with every mass set to 25 u, melted the middle of the stack at 5000 K, held it at 3200 K for 4.5 ps, cooled it to 1400 K in 9 ps and then to 100 K, and relaxed it. r²SCAN at 500 eV (PAW, Γ point, dipole correction) then relaxed it for up to 12 steps, towards 0.12 eV/Å. Atoms tagged 0 stayed where the potentials put them, and those tagged 2 moved as one body. The undoped stacks' and crystalline oxides' values were calculated beforehand in the DFT code, with the same PAW files. A threshold shift is the vacuum step of a blank, which is the same stack with a layer of HfO₂, less this stack's.", "check_against_measurements": "This method missed its check: for six elements, differences between mean shifts were 0.32 V off, where 0.25 was allowed and predicting no change gives 0.44. That supports a large change's direction, and not its size. The other quantities are unchecked.", "limits": "There is no silicon channel, gate metal or fixed charge, and the layer was put at the interface by hand. The potentials have no explicit long-range electrostatics. PET-MAD's energies favour large dipoles more than r²SCAN's do, so it probably exaggerates differences between layers. The slab's free faces can set its gap. The melt's height is fixed by an assumed volume for each oxide, which the added thickness mostly repeats.", "note": "This is one small glass. Its step scatters from glass to glass by 0.6 to 1.2 V, depending on the layer, so only the mean of many is a prediction. A state's shares are as the DFT code divides it among the atoms, and another division would give other shares.", "zero_of_the_shifts": "The blank only adds HfO₂ to HfO₂, which should shift nothing, yet its vacuum step lies 0.26 ± 0.05 V from that of the stack with no layer, for an unknown cause. So the zero of these shifts is unsure by about that much, and those from the blank were mostly more negative than the measured ones.", "threshold_shift_of_all_cells_V": {"mean": -0.439, "standard_error": 0.071, "cells": 127, "mean_from_the_stack_with_no_layer": -0.179}, "r2SCAN": {"vacuum_step_hafnia_less_silica_eV": 0.155, "slab_gap_eV": 3.569, "highest_filled_state_shares": {"Si": 0.0, "O": 0.94, "Hf": 0.06, "La": 0.0, "B": 0.0}, "lowest_empty_state_shares": {"Si": 0.0, "O": 0.42, "Hf": 0.57, "La": 0.0, "B": 0.0}, "threshold_shift_V": -1.315, "largest_force_left_eV_per_angstrom": 0.101, "dopants": {"B": {"effective_coordination_number": 2.68, "oxygen_bond_angstrom": 1.338, "share_of_its_oxygens_on_Si": 0.3, "share_of_its_oxygens_on_Hf": 0.3}, "La": {"effective_coordination_number": 5.23, "oxygen_bond_angstrom": 2.403, "share_of_its_oxygens_on_Si": 0.41, "share_of_its_oxygens_on_Hf": 0.47}}, "Si_O_Si_bridges": 43, "oxygens_on_one_Si": 10, "O_O_bonds": 0}, "structure_from_the_learned_potentials": {"cell_angstrom": [10.5, 10.5, 30.0], "elements": "Si Si O O Si O Si O Si Si O O O O O O Si O O Si O O Si O O O O O Si O O O O Si O O Si Si O O Si O Si Si O O Si Si O O O O O O Si O O O O O O O Si O O Si O Si Si O O Si O O O O O O Hf O Hf O O O Hf O O O O O O O Hf O O Hf O O O Hf O Hf Hf Hf Hf O Hf O Hf Hf O Hf O O O O O Hf O O Hf Hf O O Hf Hf O O O O O O O O O Hf Hf O O O Hf O Hf Hf La O O B O O La O B B O O O O O B O La La O", "tags": "01010000111000011101111001001111111001100001110001010110001110011110111022211112211121111122122211112122122121122121211221212111121112221121111211111111111111111111", "positions_angstrom": [[4.026, 0.804, 6.433], [8.025, 3.68, 12.055], [7.85, 9.579, 5.587], [7.568, 7.014, 10.185], [6.425, 9.243, 6.345], [7.815, 1.216, 8.801], [9.622, 6.257, 6.262], [5.628, 2.714, 9.081], [4.522, 8.014, 10.852], [2.997, 2.57, 11.113], [1.197, 5.447, 11.975], [0.784, 2.546, 5.742], [5.471, 4.987, 5.794], [0.204, 5.222, 5.562], [9.85, 6.064, 7.881], [5.891, 8.342, 11.662], [6.918, 2.061, 9.837], [1.498, 9.998, 9.735], [6.724, 6.075, 7.854], [6.313, 6.498, 9.329], [10.452, 4.331, 10.009], [3.64, 3.958, 10.523], [0.443, 4.049, 11.548], [9.876, 7.841, 5.916], [8.093, 5.905, 5.753], [3.584, 9.303, 10.955], [2.8, 4.302, 5.682], [1.184, 4.244, 7.755], [7.526, 5.75, 14.202], [6.297, 1.074, 10.978], [1.582, 6.251, 9.475], [2.627, 1.751, 9.794], [6.836, 2.786, 12.758], [4.771, 4.057, 9.343], [5.732, 5.157, 10.045], [3.598, 0.368, 7.967], [8.024, 10.09, 8.711], [1.893, 6.577, 11.045], [0.442, 9.786, 14.489], [4.524, 2.376, 6.277], [1.084, 0.961, 6.046], [5.212, 10.276, 5.961], [9.383, 9.387, 6.157], [7.536, 8.322, 11.183], [9.63, 3.519, 12.343], [4.191, 2.125, 12.162], [1.238, 4.073, 6.143], [2.177, 0.593, 8.756], [4.113, 4.438, 7.934], [5.299, 3.367, 14.785], [6.049, 7.687, 5.946], [5.054, 7.55, 9.384], [2.629, 0.649, 5.565], [8.053, 9.524, 10.206], [5.769, 1.539, 12.452], [6.734, 9.429, 7.947], [9.28, 9.691, 7.762], [1.032, 0.646, 7.633], [7.804, 3.268, 10.49], [1.597, 2.93, 11.822], [1.266, 8.008, 11.39], [10.432, 10.447, 5.464], [4.257, 4.004, 6.377], [5.764, 0.52, 13.651], [7.711, 5.165, 12.632], [1.965, 9.452, 11.174], [1.606, 10.332, 12.46], [0.467, 5.274, 8.775], [3.274, 8.642, 15.574], [8.282, 8.374, 12.55], [4.855, 8.873, 15.462], [6.55, 6.152, 6.26], [5.422, 9.829, 23.724], [7.888, 8.41, 22.381], [2.873, 9.953, 23.837], [0.825, 4.269, 15.286], [1.242, 4.783, 18.058], [0.074, 1.254, 21.767], [2.572, 3.152, 18.471], [10.396, 9.98, 23.88], [9.724, 1.406, 23.527], [2.652, 7.234, 16.154], [0.136, 8.257, 21.824], [8.567, 6.788, 14.826], [9.491, 4.744, 23.394], [1.172, 8.413, 18.051], [4.03, 2.966, 19.982], [9.106, 5.067, 18.068], [1.32, 3.16, 20.119], [0.177, 4.845, 21.777], [2.984, 6.61, 23.765], [7.912, 4.558, 22.21], [5.213, 1.258, 19.568], [0.488, 3.069, 23.674], [8.357, 6.436, 23.855], [6.644, 10.014, 22.154], [6.62, 8.185, 18.168], [1.219, 9.961, 20.17], [5.348, 4.914, 21.748], [2.406, 6.549, 18.083], [5.452, 1.354, 21.918], [5.301, 8.467, 19.642], [4.127, 8.292, 23.276], [1.817, 3.065, 22.148], [7.826, 9.942, 18.001], [2.64, 8.319, 21.861], [1.529, 10.016, 22.231], [6.689, 2.654, 16.505], [4.179, 1.106, 23.528], [10.184, 1.278, 19.616], [1.312, 6.574, 19.981], [9.549, 8.085, 23.432], [0.297, 6.496, 23.736], [5.353, 8.326, 21.663], [2.718, 4.858, 21.92], [9.296, 3.133, 19.736], [5.705, 1.796, 24.536], [5.345, 4.542, 19.704], [9.135, 8.004, 17.997], [8.575, 3.016, 24.236], [6.853, 6.384, 22.338], [10.431, 4.835, 19.655], [7.963, 0.926, 22.806], [1.2, 1.302, 18.307], [4.247, 4.993, 23.43], [7.799, 6.544, 18.654], [6.612, 4.956, 18.149], [2.838, 9.926, 16.506], [6.387, 6.553, 20.198], [3.404, 3.07, 23.599], [3.706, 7.836, 18.75], [9.17, 6.573, 20.169], [2.63, 8.923, 14.073], [5.476, 6.822, 23.712], [2.657, 1.201, 22.007], [1.611, 6.52, 22.167], [8.001, 3.28, 18.025], [3.992, 10.108, 19.829], [5.936, 4.349, 24.216], [6.024, 0.396, 17.809], [2.45, 10.159, 18.487], [8.261, 9.595, 16.08], [10.395, 8.272, 19.65], [6.765, 2.863, 23.296], [10.173, 8.186, 15.853], [9.222, 9.931, 19.687], [2.722, 3.172, 16.32], [10.424, 3.643, 15.944], [3.536, 6.743, 11.382], [2.906, 4.587, 14.35], [6.844, 8.832, 14.342], [3.719, 1.434, 18.076], [6.466, 3.505, 15.464], [1.518, 9.695, 13.729], [6.57, 10.14, 20.145], [6.538, 2.847, 19.5], [6.057, 6.444, 14.087], [9.525, 2.99, 16.473], [7.45, 4.429, 15.155], [2.261, 3.985, 15.346], [3.753, 5.016, 18.518], [4.753, 1.157, 15.965], [4.639, 4.88, 13.133], [8.656, 1.296, 18.203]]}, "structure_after_r2SCAN": {"cell_angstrom": [10.5, 10.5, 30.0], "elements": "Si Si O O Si O Si O Si Si O O O O O O Si O O Si O O Si O O O O O Si O O O O Si O O Si Si O O Si O Si Si O O Si Si O O O O O O Si O O O O O O O Si O O Si O Si Si O O Si O O O O O O Hf O Hf O O O Hf O O O O O O O Hf O O Hf O O O Hf O Hf Hf Hf Hf O Hf O Hf Hf O Hf O O O O O Hf O O Hf Hf O O Hf Hf O O O O O O O O O Hf Hf O O O Hf O Hf Hf La O O B O O La O B B O O O O O B O La La O", "tags": "01010000111000011101111001001111111001100001110001010110001110011110111022211112211121111122122211112122122121122121211221212111121112221121111211111111111111111111", "positions_angstrom": [[4.026, 0.804, 6.433], [7.997, 3.605, 12.127], [7.85, 9.579, 5.587], [7.524, 7.043, 10.198], [6.425, 9.243, 6.345], [7.815, 1.216, 8.801], [9.622, 6.257, 6.262], [5.628, 2.714, 9.081], [4.469, 8.052, 10.816], [2.987, 2.587, 11.076], [1.202, 5.464, 11.958], [0.784, 2.546, 5.742], [5.471, 4.987, 5.794], [0.204, 5.222, 5.562], [9.85, 6.064, 7.881], [5.834, 8.416, 11.606], [6.897, 2.037, 9.861], [1.484, 9.998, 9.712], [6.724, 6.075, 7.854], [6.286, 6.514, 9.328], [10.45, 4.341, 10.01], [3.598, 3.982, 10.477], [0.426, 4.06, 11.553], [9.876, 7.841, 5.916], [8.093, 5.905, 5.753], [3.509, 9.322, 10.989], [2.8, 4.302, 5.682], [1.184, 4.244, 7.755], [7.225, 5.691, 14.19], [6.25, 1.056, 10.989], [1.563, 6.277, 9.446], [2.581, 1.778, 9.767], [6.95, 2.591, 12.863], [4.774, 4.06, 9.344], [5.716, 5.171, 10.03], [3.598, 0.368, 7.967], [8.024, 10.09, 8.711], [1.842, 6.615, 11.012], [0.056, 9.978, 14.372], [4.524, 2.376, 6.277], [1.084, 0.961, 6.046], [5.212, 10.276, 5.961], [9.383, 9.387, 6.157], [7.494, 8.354, 11.195], [9.625, 3.524, 12.342], [4.183, 2.163, 12.103], [1.238, 4.073, 6.143], [2.177, 0.593, 8.756], [4.113, 4.438, 7.934], [4.99, 3.256, 14.561], [6.049, 7.687, 5.946], [5.015, 7.564, 9.357], [2.629, 0.649, 5.565], [8.064, 9.526, 10.205], [5.732, 1.532, 12.48], [6.734, 9.429, 7.947], [9.28, 9.691, 7.762], [1.032, 0.646, 7.633], [7.75, 3.242, 10.55], [1.615, 2.973, 11.83], [1.179, 8.024, 11.352], [10.432, 10.447, 5.464], [4.257, 4.004, 6.377], [5.555, 0.466, 13.627], [7.635, 5.07, 12.699], [1.882, 9.47, 11.178], [1.436, 10.371, 12.42], [0.467, 5.274, 8.775], [2.837, 8.55, 15.502], [8.165, 8.391, 12.599], [4.408, 8.768, 15.276], [6.55, 6.152, 6.26], [4.925, 9.75, 23.648], [7.391, 8.331, 22.305], [2.376, 9.874, 23.761], [0.474, 3.783, 15.114], [0.801, 4.678, 17.941], [-0.422, 1.18, 21.688], [2.13, 3.042, 18.427], [9.899, 9.901, 23.804], [9.227, 1.327, 23.451], [2.233, 7.158, 16.11], [-0.365, 8.167, 21.741], [8.187, 6.765, 14.878], [8.994, 4.664, 23.318], [0.69, 8.352, 17.95], [3.572, 2.891, 19.914], [8.647, 4.974, 17.98], [0.844, 3.07, 20.037], [-0.321, 4.77, 21.688], [2.487, 6.531, 23.689], [7.415, 4.479, 22.134], [4.755, 1.176, 19.507], [-0.009, 2.99, 23.598], [7.86, 6.356, 23.779], [6.147, 9.935, 22.078], [6.14, 8.11, 18.082], [0.751, 9.879, 20.088], [4.862, 4.839, 21.669], [1.952, 6.467, 18.02], [4.955, 1.275, 21.842], [4.829, 8.375, 19.57], [3.63, 8.213, 23.2], [1.32, 2.986, 22.072], [7.371, 9.864, 17.953], [2.143, 8.24, 21.785], [1.032, 9.937, 22.155], [6.216, 2.584, 16.418], [3.682, 1.027, 23.452], [9.735, 1.198, 19.534], [0.843, 6.498, 19.879], [9.052, 8.006, 23.356], [-0.2, 6.416, 23.66], [4.86, 8.23, 21.589], [2.221, 4.778, 21.844], [8.838, 3.055, 19.644], [5.208, 1.717, 24.46], [4.897, 4.466, 19.634], [8.667, 7.947, 17.904], [8.078, 2.936, 24.16], [6.356, 6.305, 22.262], [9.97, 4.751, 19.553], [7.466, 0.846, 22.73], [0.751, 1.206, 18.223], [3.75, 4.914, 23.354], [7.341, 6.469, 18.545], [6.148, 4.871, 18.07], [2.43, 9.837, 16.434], [5.92, 6.474, 20.101], [2.906, 2.991, 23.523], [3.19, 7.86, 18.655], [8.701, 6.493, 20.063], [2.088, 8.77, 14.04], [4.979, 6.743, 23.636], [2.16, 1.122, 21.931], [1.114, 6.441, 22.091], [7.54, 3.202, 17.95], [3.54, 10.033, 19.807], [5.438, 4.27, 24.14], [5.567, 0.323, 17.726], [2.029, 10.036, 18.441], [7.836, 9.592, 16.021], [9.918, 8.192, 19.562], [6.268, 2.784, 23.22], [9.802, 8.311, 15.763], [8.755, 9.851, 19.624], [2.424, 3.017, 16.298], [10.016, 3.312, 15.818], [3.475, 6.785, 11.335], [2.525, 4.657, 14.53], [6.486, 8.777, 14.279], [3.263, 1.316, 18.04], [6.076, 3.43, 15.363], [1.136, 9.73, 13.664], [6.1, 10.035, 20.059], [6.079, 2.762, 19.422], [5.774, 6.377, 13.894], [9.017, 2.844, 16.359], [7.024, 4.418, 15.185], [1.9, 3.823, 15.353], [3.293, 4.986, 18.506], [4.322, 1.074, 15.907], [4.159, 4.91, 13.184], [8.196, 1.214, 18.142]]}, "run_times": ["melt and quench of 2 cells with the learned potential PET-MAD, 64 runs (164 atoms): 2,577 to 6,967 s each on 4 vCPUs (AMD EPYC, Intel Xeon).", "r²SCAN relaxation, 128 runs (164 atoms): 108 to 1,309 s each on 16 vCPUs (AMD EPYC, Intel Xeon).", "HSE06 single point, 4 runs (164 atoms): 462 to 639 s each on 16 vCPUs (AMD EPYC)."]}